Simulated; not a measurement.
{"formula": "Ag2Au3Sn2", "space_group": "C2/m", "property": "optical response and colour of a metal", "method": {"name": "r²SCAN", "program": "dft", "known_error": "In our tests on 21 metals, its reflectance near 633 nm missed the measured one by 4 percentage points in the median, but by 19 to 28 in copper, TiN and AuAl₂, and in an earlier test by 38 in VN."}, "notes": ["The spectrum is that of independent particles, without local fields or spin–orbit coupling. The free electrons' damping isn't calculated, but taken as 0.1 eV. The transitions between bands are smeared by 0.1 eV, and their lifetimes, which would smooth peaks and dips, are left out.", "A reflectance is a flat surface's at normal incidence, and the colour is that of its mirror reflection in daylight. They and ε are means over polarisations. The film is free-standing and has that mean ε, and the sunlight is AM1.5G. The sphere is far smaller than the wavelength, and a value for a range is a mean over photon energy.", "r²SCAN puts the filled d bands of Ag and Au too high, so any transitions from them begin too low, in a true metal by some tenths of an eV.", "The lowest plasmon is taken as the first energy at which ε₁ rises through zero with an ε₂ under 2, or under 5 if that zero is sharp. The strongest peak of energy loss can lie far higher. Over 8 eV ε₁ often grazes zero, so the plasmon can be many eV wide, and another zero could have counted. Its energy hasn't been tested against measurement."], "structure": {"cell": {"a": 11.701, "b": 3.851, "c": 6.673, "beta": 109.57}, "sites": [["Ag", "4i", 0.4179, 0, 0.2753], ["Au", "2a", 0, 0, 0], ["Au", "4i", 0.1182, 0, 0.4343], ["Sn", "4i", 0.3033, 0, 0.8208]], "relaxed_in": "r²SCAN", "starting_structure": "a calculated one from the Alexandria database"}, "values": {"unscreened_plasma_energy_of_free_electrons_eV": 6.13, "least_unscreened_plasma_energy_over_polarisations_eV": 5.62, "polarisation_of_plasmon_and_onset": "in the direction in which the crystal conducts best", "lowest_plasmon_eV": 9.29, "interband_onset_eV": null, "reflectance_percent": {"450 nm": 70, "550 nm": 70, "633 nm": 70, "650 nm": 70}, "permittivity_at_633_nm": {"ε1": -14, "ε2": 21}, "interband_ε2": {"0.5 eV": 76, "0.75 eV": 67, "1 eV": 47, "1.25 eV": 37, "1.5 eV": 32, "2 eV": 20, "3 eV": 9.3, "5 eV": 4.1}, "plasmonic_quality_−ε1/ε2_at_633_nm": 0.68, "colour_CIELAB": {"L*": 87, "a*": 0, "b*": 0, "C*": 0}, "sunlight_absorbed_by_an_opaque_piece_percent": 26, "daylight_through_a_10_nm_film_percent": 20, "width_of_hyperbolic_range_eV": 0.0, "absorption_of_a_small_sphere_in_water_um2_per_um3": {"400 to 700 nm": 14, "700 to 1350 nm": 3.1}, "mean_interband_ε2_from_800_to_2500_nm": 50}, "ground_state": {"method": "r²SCAN", "program": "dft", "energy_above_hull_meV_per_atom": 88, "magnetic_order": "none"}, "notes_on_the_results": {"notes": ["The free electrons' plasma energy is 6.13 eV (6.4 along b, 6.3 at 9° from a and 5.6 nearly perpendicular to the ab plane). The plasmon is given for light polarised in the direction in which the crystal conducts best. With the transitions between bands, the lowest plasmon lies at 9.29 eV, where that polarisation's ε₁ rises through zero and ε₂, with the free electrons' part, is 1.9.", "For light polarised in the direction in which the crystal conducts best, the ε₂ of the transitions between bands is already over 1 at 0.3 eV, the lowest energy that is looked at, so no onset is given. A clear window, in which it stays under 1 just above the plasmon, is looked for only where the plasmon lies under 5 eV.", "At 633 nm, depending on the polarisation, the reflectance runs from 68 to 72%, a contrast of 4 points.", "The absorption of a small sphere of it in water has no strong, clear peak between 0.5 and 5 eV, but rises to 116 μm² per μm³ by 5 eV. The sphere's plasmon needs ε₁ near −3.5 and a small ε₂."]}, "run_times": {"this_property": ["r²SCAN single point with independent-particle optics (7 atoms, 480 k-points, 240-point k-mesh for the optics, 105 bands, k·p interpolation between the k-points): 98 s on 4 vCPUs (AMD EPYC)."]}}